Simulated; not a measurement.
{"formula": "Sr3Mn2TiO9", "space_group": "P-3m1", "property": "orbital make-up of the electronic states", "method": {"name": "r²SCAN+U (U = 1.7 eV on Mn and 1.4 eV on Ti), with Löwdin's projections of the states", "program": "our DFT code", "known_error": "In our tests on eleven compounds of Cr to Ni, VASP's U, which acts on other orbitals than our DFT code's, gave the d states 1 to 9 points more of the valence edge, in one made the lowest empty state another band's, and moved the d states' centre up by up to 0.4 eV and the anion's p down by up to 0.6 in the five where those were compared, while another choice of orbitals often changes a share by 10 to 60% of itself."}, "notes": ["Our DFT code projects the states on free atoms' orbitals, made orthogonal by Löwdin's method, and our own script averages over energy, so counts and shares are approximate.", "A shell's centre is the mean energy of the middle 80% of its filled states, over all its element's atoms, and its marks are the means around their 10% and 90% points. Its count includes its share of the bonds, so a formally empty shell has one too.", "What a shell has below the lowest energy that is counted, as in the 2s bands of N, O and F, is left out, so its count can be short.", "Energies are from the valence-band top, and states are counted down to −12 eV. A shell may have gaps between its marks, so its centre is a mean and needn't be a level. Weight in a distant band can pull a mark far out, and the centre too.", "The U lowers the filled states of the shell that it acts on and raises the empty ones, so these figures depend on its size.", "The shares of the highest filled and the lowest empty state are means over any states that are degenerate with them. Those within 0.3 eV can differ, since a flatter band nearby can outweigh that state.", "The rest of the states lies in shells that aren't named, such as most elements' outer s, or in no orbital, as between the atoms. Most metals' empty p shells aren't projected on, so their neighbours' counts and shares take in part of that weight.", "The empty d shell of Sr is projected on for the shares, and not for the counts.", "The d shell of Sr is wide enough to take in part of the neighbours' states, so its weight in the filled states can be too high.", "The remaining notes are on the crystal's structure and ground state.", "In our tests on oxides, the gap in r²SCAN with a U missed measured ones by 0.5 eV on average, and was about as often too wide as too narrow.", "r²SCAN+U can choose the wrong magnetic order, or give one to a crystal that really has none."], "values": {"filled_shells": {"Mn 3d": {"electrons_per_atom": 4.8, "centre_eV": -4.22, "lower_mark_eV": -5.4, "upper_mark_eV": -1.2}, "Ti 3d": {"electrons_per_atom": 2.0, "centre_eV": -3.54, "lower_mark_eV": -5.1, "upper_mark_eV": -1.7}, "O 2p": {"electrons_per_atom": 5.1, "centre_eV": -2.44, "lower_mark_eV": -5.0, "upper_mark_eV": -0.6}}, "shares_within_0.3_eV_of_the_valence_band_top_percent": {"O 2p": 97, "Sr 4d": 2, "the rest": 1}, "shares_within_0.3_eV_of_the_conduction_band_bottom_percent": {"Mn 3d": 62, "O 2p": 19, "Ti 3d": 10, "the rest": 9}, "shares_of_the_highest_filled_state_percent": {"O 2p": 99, "the rest": 1}, "shares_of_the_lowest_empty_state_percent": {"Mn 3d": 65, "Ti 3d": 13, "O 2p": 13, "Sr 4d": 1, "the rest": 8}}, "structure": {"cell": {"a": 5.42, "c": 6.64}, "sites": [["Sr", "1a", 0, 0, 0], ["Sr", "2d", "1/3", "2/3", 0.3279], ["Mn", "2d", "1/3", "2/3", 0.8353], ["Ti", "1b", 0, 0, 0.5], ["O", "3e", 0.5, 0, 0], ["O", "6i", 0.1694, 0.8306, 0.6698]], "relaxed_in": "r²SCAN+U (U = 1.7 eV on Mn and 1.4 eV on Ti)", "starting_structure": "a calculated one from the Alexandria database"}, "ground_state": {"method": "r²SCAN+U", "program": "our DFT code", "energy_above_hull_meV_per_atom": 11, "magnetic_order": "antiferromagnetic"}, "run_times": {"this_property": ["Our DFT code, r²SCAN+U single point with density of states, 2 runs (15 atoms, 144 k-points, 1,296-point k-mesh for the density of states, spin-polarised): 53 to 59 s each on 16 vCPUs (AMD EPYC).", "Of these, the runs added for the analysis of the shells (methods run: r²SCAN+U) used 16 vCPU-minutes.", "Of these, the runs added for the analysis of the band edges (methods run: r²SCAN+U) used 14 vCPU-minutes.", "A calculation may also rest on runs that weren't added for it."]}}